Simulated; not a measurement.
{"material": "amorphous Hf₆₈Y₁₇Mg₁₅ oxide", "family": "amorphous high-κ oxides", "design": {"base": "Hf", "second": "Mg", "second_percent": 15, "third": "Y", "third_percent": 17, "fourth": null, "fourth_percent": 0, "nitrogen": 0}, "nominal_atomic_percent": {"Hf": 24.59, "Mg": 5.42, "O": 63.83, "Y": 6.15}, "method": "One cell of this glass, which learned potentials quenched from the melt and DFT then relaxed. One cell's values scatter about the glass's. Springs kept the hot anions from pairing. So fast a quench leaves more disorder than a real glass has, and the composition may really crystallise or unmix. VASP then calculated the cells in r²SCAN+rVV10 at one k-point, without spin. A cell counts as relaxed if no force is over 0.15 eV/Å. A learned potential proposes how the ions follow a strain or a field, and directions in which it slides are pinned. That can leave one cell's modulus a fifth too high. The moduli are Voigt's averages, an upper bound. Neighbours are counted within 1.32 times the cation's usual distance to its three nearest anions, and their means are over the cations. The mean bond length averages each kind of bond's median. The formation energy is from the elements' crystals and molecules, whose runs had their own cutoff and k-meshes, with no correction. The electrons' responses are plain r²SCAN's. The spectrum is of independent electrons on a finer mesh, with the empty bands raised by HSE06's shift. Tauc's line is fitted where α is 30,000 to 200,000 per cm, and no gap is given where it ends well below the cells' lowest transitions. The index is at 633 nm, from ε∞ in a finite field, with that spectrum's dispersion.", "check_against_measurements": {"summary": "Against measurements on dense films and bulk glasses of oxides and oxynitrides, this method's mean error, and its root-mean-square error in a change, were: density 1% low and 5% (45 cases); Young's modulus 18% low and 21% (29 cases); index 1% high and 3% (34 cases); dielectric constant κ 3% low and 37% (76 cases); Tauc gap 13% low and 23% (31 cases, and 1 with no value). Over amorphous materials of all sorts, they were 1% high and 2% for 50 bond lengths, and 1% high and 13% for 53 coordination numbers. No formation energy or thermal conductivity was compared.", "properties": {"density": {"bar": "met", "least_change_taken_as_resolved": "12%"}, "Young's modulus": {"bar": "missed, with an error in a change of 21% (23% among films), against a bar of 11% and 64% for predicting no change", "least_change_taken_as_resolved": "26%"}, "refractive index": {"bar": "missed, with an error in a change of 4.1% among films, against a bar of 3.5% and 19% for predicting no change", "least_change_taken_as_resolved": "7%"}, "dielectric constant κ": {"bar": "missed, with an error in a change of 37% (45% among films), against a bar of 15% and 90% for predicting no change", "least_change_taken_as_resolved": "57%"}, "Tauc gap": {"bar": "missed, with an error in a change of 23%, against a bar of 9% and 39% for predicting no change", "least_change_taken_as_resolved": "26%"}, "mean bond length": {"bar": "missed, with an error in a change of 2.7% among films, against a bar of 2% and 22% for predicting no change", "least_change_taken_as_resolved": "4%"}, "mean coordination number": {"bar": "missed, with an error in a change of 13% (15% among films), against a bar of 10% and 69% for predicting no change", "least_change_taken_as_resolved": "17%"}}}, "atoms_in_the_cell": {"Hf": 24, "Mg": 5, "O": 62, "Y": 6}, "density_g_per_cm3": 8.147, "youngs_modulus_gpa": 144.043, "mean_coordination": 6.114, "mean_bond_length_angstrom": 2.133, "formation_energy_ev_per_atom": -3.672, "static_dielectric_constant": 19.952, "refractive_index": 2.036, "tauc_gap_ev": 5.579, "bulk_modulus_gpa": 127.008, "shear_modulus_gpa": 54.937, "electronic_dielectric_constant": 4.031, "hse06_gap_between_levels_at_gamma_ev": 5.553, "failures": [], "structure_from_the_learned_potential": {"cubic_cell_side_angstrom": 10.691, "positions_angstrom": {"Hf": [[9.046, 7.99, 9.378], [1.313, 10.331, 9.192], [9.285, 3.44, 5.247], [0.324, 9.081, 1.577], [6.772, 10.25, 8.784], [0.478, 6.36, 5.684], [5.369, 7.255, 2.698], [1.368, 6.765, 8.998], [7.568, 4.791, 0.212], [3.7, 6.317, 5.814], [9.474, 0.855, 7.576], [10.094, 4.374, 2.167], [8.49, 7.043, 3.215], [2.202, 6.247, 2.501], [9.472, 4.663, 8.187], [2.055, 3.07, 6.051], [4.35, 1.526, 0.329], [4.559, 10.534, 3.601], [4.236, 8.923, 10.363], [4.339, 3.428, 3.071], [6.614, 5.019, 5.393], [6.322, 1.273, 5.913], [1.255, 10.177, 5.468], [4.457, 5.321, 0.152]], "Mg": [[7.041, 9.764, 1.317], [9.488, 8.613, 6.605], [1.698, 4.085, 10.662], [6.349, 6.703, 8.55], [3.915, 0.143, 7.527]], "O": [[9.35, 8.624, 2.423], [3.143, 1.987, 7.236], [7.531, 10.602, 6.824], [2.155, 6.821, 7.055], [8.294, 0.848, 9.19], [4.768, 5.049, 4.228], [3.467, 4.519, 6.652], [6.752, 6.69, 4.207], [9.943, 10.435, 5.939], [5.922, 4.723, 9.514], [3.232, 4.417, 1.724], [4.456, 7.897, 4.508], [8.505, 3.322, 1.38], [0.911, 1.546, 5.448], [8.763, 5.838, 1.525], [6.61, 10.152, 3.927], [0.846, 5.475, 1.364], [0.532, 2.872, 1.127], [5.614, 2.751, 1.461], [6.115, 3.284, 6.285], [2.763, 5.672, 9.834], [7.779, 4.119, 3.982], [0.474, 4.88, 9.198], [8.479, 8.299, 4.957], [5.639, 1.254, 7.986], [2.696, 10.575, 4.175], [0.278, 10.486, 3.174], [2.369, 8.478, 9.727], [8.416, 5.109, 6.35], [5.991, 5.442, 1.536], [0.448, 10.637, 0.351], [2.07, 10.082, 7.28], [5.368, 1.812, 4.013], [8.207, 6.087, 9.354], [2.727, 3.043, 4.165], [10.097, 5.808, 3.935], [4.766, 9.285, 1.932], [3.79, 6.883, 1.467], [0.017, 7.739, 10.464], [8.686, 3.597, 9.654], [4.912, 10.481, 5.769], [4.952, 9.313, 8.489], [7.033, 7.944, 2.031], [2.131, 5.95, 4.516], [10.224, 6.807, 7.624], [1.726, 8.12, 2.453], [3.693, 3.183, 10.097], [7.55, 8.281, 7.819], [5.714, 0.021, 10.643], [0.301, 1.349, 8.792], [10.423, 3.069, 3.646], [8.318, 0.563, 1.817], [9.171, 2.774, 7.164], [7.78, 9.128, 10.288], [10.141, 9.47, 8.381], [5.156, 7.187, 10.044], [0.499, 8.284, 5.374], [3.159, 0.242, 9.913], [5.606, 6.409, 6.693], [0.35, 4.324, 6.3], [8.164, 1.686, 4.851], [3.513, 1.326, 2.114]], "Y": [[9.556, 1.666, 0.113], [1.391, 1.63, 3.002], [6.395, 8.586, 5.737], [8.898, 10.287, 3.966], [4.706, 3.32, 8.05], [7.304, 2.183, 2.782]]}}, "structure_relaxed_by_dft": {"cubic_cell_side_angstrom": 10.653, "positions_angstrom": {"Hf": [[9.048, 7.962, 9.362], [1.324, 10.3, 9.196], [9.305, 3.393, 5.234], [0.339, 9.031, 1.595], [6.809, 10.227, 8.735], [0.459, 6.352, 5.645], [5.333, 7.252, 2.642], [1.404, 6.757, 8.936], [7.546, 4.773, 0.213], [3.681, 6.283, 5.774], [9.563, 0.917, 7.467], [10.055, 4.343, 2.163], [8.434, 7.0, 3.183], [2.176, 6.199, 2.49], [9.435, 4.671, 8.144], [2.016, 3.039, 6.006], [4.389, 1.516, 0.291], [4.493, 10.451, 3.612], [4.256, 8.89, 10.317], [4.252, 3.35, 3.089], [6.619, 5.003, 5.355], [6.279, 1.28, 5.919], [1.179, 10.201, 5.462], [4.445, 5.258, 0.165]], "Mg": [[7.053, 9.742, 1.314], [9.423, 8.545, 6.615], [1.68, 4.085, 10.571], [6.338, 6.677, 8.527], [3.904, 0.113, 7.51]], "O": [[9.319, 8.59, 2.432], [3.182, 1.945, 7.104], [7.48, 10.537, 6.754], [2.165, 6.809, 7.022], [8.311, 0.882, 9.071], [4.726, 4.953, 4.243], [3.37, 4.497, 6.642], [6.677, 6.658, 4.152], [9.832, 10.307, 5.906], [5.909, 4.686, 9.471], [3.193, 4.375, 1.728], [4.394, 7.883, 4.465], [8.465, 3.298, 1.382], [0.578, 1.608, 5.921], [8.751, 5.816, 1.498], [6.549, 10.062, 3.83], [0.826, 5.467, 1.331], [0.512, 2.897, 1.059], [5.581, 2.776, 1.456], [6.081, 3.296, 6.254], [2.788, 5.657, 9.767], [7.806, 4.105, 3.954], [0.488, 4.897, 9.14], [8.448, 8.199, 4.943], [5.626, 1.26, 7.972], [2.649, 0.097, 4.246], [0.278, 10.439, 3.29], [2.385, 8.45, 9.698], [8.416, 5.134, 6.295], [5.979, 5.446, 1.531], [0.619, 0.038, 0.516], [2.033, 10.066, 7.279], [5.321, 1.774, 4.011], [8.182, 6.074, 9.328], [2.581, 2.927, 4.097], [10.079, 5.774, 3.892], [4.685, 9.232, 1.891], [3.745, 6.827, 1.45], [0.05, 7.784, 10.486], [8.695, 3.602, 9.641], [4.898, 10.405, 5.743], [4.989, 9.261, 8.432], [7.014, 7.913, 1.976], [2.11, 5.892, 4.498], [10.194, 6.811, 7.612], [1.724, 8.09, 2.505], [3.679, 3.171, 10.051], [7.575, 8.247, 7.802], [5.746, 0.015, 10.606], [0.323, 1.362, 8.84], [10.434, 2.982, 3.62], [8.325, 0.572, 1.81], [9.045, 2.817, 7.165], [7.825, 9.146, 10.26], [10.141, 9.458, 8.383], [5.177, 7.158, 10.037], [0.549, 8.276, 5.382], [3.207, 0.244, 9.823], [5.589, 6.385, 6.658], [0.34, 4.34, 6.293], [8.115, 1.669, 4.846], [3.532, 1.276, 2.059]], "Y": [[9.495, 1.669, 0.071], [1.362, 1.544, 2.705], [6.359, 8.548, 5.734], [8.82, 10.222, 3.96], [4.665, 3.328, 7.996], [7.27, 2.179, 2.781]]}}, "run_times": ["melt and quench on the learned potential PET-MAD-S 1.6 (with VASP's single points, to correct its pressure), 6 runs (97 to 102 atoms): 7,217 to 9,539 s each on 4 vCPUs (AMD EPYC).", "r²SCAN+rVV10 relaxation in VASP, 6 runs (97 to 102 atoms): 275 to 775 s each on 16 vCPUs (AMD EPYC, Intel Xeon).", "r²SCAN response to a field in VASP, 4 runs (97 to 102 atoms): 1,020 to 1,693 s each on 16 vCPUs (AMD EPYC, Intel Xeon).", "r²SCAN+rVV10 force constants in VASP, 4 runs (97 to 102 atoms): 553 to 874 s each on 16 vCPUs (AMD EPYC, Intel Xeon).", "r²SCAN+rVV10 elastic constants in VASP, 6 runs (97 to 102 atoms): 700 to 1,607 s each on 16 vCPUs (AMD EPYC, Intel Xeon).", "HSE06 levels in VASP, 4 runs (97 to 102 atoms): 148 to 359 s each on 16 vCPUs (AMD EPYC, Intel Xeon).", "r²SCAN optical spectrum in VASP, 4 runs (97 to 102 atoms): 385 to 935 s each on 16 vCPUs (AMD EPYC, Intel Xeon)."]}